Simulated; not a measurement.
{"fragment": "SiH2Br", "formula": "SiH2Br", "face": "W(110)", "about": "Part of a network of reactions for the thermal atomic layer deposition of W on itself. The slab was cut from the crystal at rev-vdW-DF2's lattice (a = 3.172 Å), and is 6.7 Å thick, with its lowest 50% of atoms held. In rev-vdW-DF2's tests of this slab with Cl, CO and an adatom, a finer k-mesh than the energies' moved an energy of adsorption by up to 0.04 eV (2.1%), a wider cell (where the site was the same) by 0.010 eV (0.5%), and more held layers by 0.02 eV (0.8%), where the percentages are of those energies' mean size.", "method": "Plane-wave PAW DFT. rev-vdW-DF2 made the structures and vibrations, from starts that learned potentials proposed, and r²SCAN+rVV10, optB88-vdW and RPBE are single points on those structures. optB88-vdW is close kin to rev-vdW-DF2, so their agreement shows little, and RPBE has no dispersion, so it binds large fragments too weakly. A star marks what is adsorbed. Each fragment is alone in its cell on a clean face, where a film that grows is crowded and rough. Energies are electronic, with no zero-point energy unless they say so. The slab is W64, with its lowest 32 atoms held, in a cell of 1.14 nm² by 25 Å, with a dipole correction. Its k-mesh is 3×3 for structures and 3×3 for energies, which are extrapolated from a Gaussian smearing of 0.2 eV. Each energy had a search for lower electronic states. rev-vdW-DF2's also tested for a magnet, and the other methods have spin only where it found one. Free molecules and solids were relaxed in rev-vdW-DF2 too, in cells and meshes of their own, and each method has one cutoff for them and the slab. Atoms count as bonded within 1.22 times the sum of their covalent radii plus 0.1 Å, and hollows of different stacking aren't told apart. Wavenumbers are with the slab held still, so by the reduced mass the stretch of a bond to one of its atoms is too low, by up to about half where that atom is much the lighter.", "search": "The learned potential PET-MAD relaxed 40 starts, which were made by docking it at random sites. It then tried 16 changes to the lowest. Another learned potential relaxed 96 more starts. DFT relaxed 3 of the proposed structures.", "known_errors": ["Against 9 binding energies of H, O and small molecules on Ru, Rh and Ir, derived from measurements, the mean absolute error was 0.33 eV (29% of the mean size) in rev-vdW-DF2, 0.49 (43%) in r²SCAN+rVV10, 0.33 (29%) in optB88-vdW and 0.29 (25%) in RPBE. In rev-vdW-DF2, all of them were too strong. RPBE's error is mostly that of NH₃ and two alkanes, which it binds too weakly or not at all. In rev-vdW-DF2, 7 differences between them of over 0.2 eV (0.61 on average) were 25% off, and 100% had the right sign. So rev-vdW-DF2 missed our pass mark (0.2 eV and 25%, with differences under 50% off and 85% right in sign). Trends between faces are barely tested. No measured case had a halogen, a precursor or a large ligand, or was on Mo or a compound.", "A random 75 early fragments were searched again, about three times as hard and from another seed. In rev-vdW-DF2 that found a state over 0.1 eV lower (3% of a mean formation energy) in 6 of them, by at most 0.8 eV. The larger ones among them had had about 50 to 65 starts on PET-MAD, where later ones have 112."], "first_starts_that_became_something_else_on_PET-MAD": {"SiH2* + Br*": 17, "Br* + 2 H* + Si*": 6, "SiH* + Br* + H*": 6}, "formation_energy_eV": {"reaction": "SiH4(g) + HBr(g) → SiH2Br* + 1.5 H2(g)", "rev-vdW-DF2": -3.18, "r²SCAN+rVV10": -3.58, "optB88-vdW": -3.03, "RPBE": -2.55, "range": "1.03 eV, 33% of their mean size (0.55 eV without RPBE)", "signs": "agree"}, "in_rev-vdW-DF2": {"bonded": "Si to 3 W; H to 1 W (×2)", "bonds_to_the_slab_Å": {"Si1–W(s)": [2.49, 2.55, 2.58], "H2–W(s)": [1.84], "H3–W(s)": [1.85]}, "own_bonds_Å": {"Si1–H2": 1.77, "Si1–H3": 1.71, "Si1–Br4": 2.23}, "bader_charge_e": -0.56, "bader_charges_e": {"Si1": 1.08, "H2": -0.48, "H3": -0.53, "Br4": -0.63}, "work_function_eV": {"clean": 5.02, "with_it": 5.12}, "d_band_centre_of_the_bonded_atoms_when_clean_eV": 0.0, "largest_move_of_a_slab_atom_Å": 0.11, "wavenumbers_cm-1": "39 42 137 208 241 420 494 550 828 1075 1529 1549", "poses_and_their_eV_above_it_on_the_structures_mesh": [["Si to 3 W; H to 1 W (×2)", 0.0], ["Si to 3 W; H to 1 W (×2)", 0.06]], "structure_Å": "Si1 0.00 0.00 1.88; H2 -1.56 0.85 1.92; H3 -0.68 -1.57 1.87; Br4 0.29 0.02 4.09; W(s) -1.55 1.02 0.09; W(s) -0.59 -1.65 0.03; W(s) 1.29 1.01 0.00"}, "run_times": ["a search for a fragment's poses with the learned potential PET-MAD (68 atoms): 113 s on 16 vCPUs (AMD EPYC).", "relaxations with a learned potential, and not DFT (68 atoms): 9 s on one shared H100.", "rev-vdW-DF2 relaxation of a slab, 4 runs (64 to 68 atoms): 78 to 533 s each on 16 vCPUs (Intel Xeon).", "rev-vdW-DF2 single point on a slab, with a search for lower electronic states, 3 runs (64 to 68 atoms): 122 to 322 s each on 16 vCPUs (AMD EPYC, Intel Xeon).", "r²SCAN+rVV10 single point on a slab, with a search for lower electronic states, 2 runs (64 to 68 atoms): 151 to 359 s each on 16 vCPUs (AMD EPYC, Intel Xeon).", "optB88-vdW single point on a slab, with a search for lower electronic states, 2 runs (64 to 68 atoms): 45 to 92 s each on 16 vCPUs (AMD EPYC, Intel Xeon).", "RPBE single point on a slab, with a search for lower electronic states, 2 runs (64 to 68 atoms): 29 to 115 s each on 16 vCPUs (AMD EPYC, Intel Xeon).", "rev-vdW-DF2 force constants of an adsorbate by finite differences in the DFT code (68 atoms): 857 s on 16 vCPUs (Intel Xeon)."]}